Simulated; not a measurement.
{"formula": "MgCoRh2", "space_group": "P4/mmm", "property": "plasma frequency and Fermi velocity", "method": {"name": "r²SCAN", "program": "The DFT code and BoltzTraP2 26.3.1", "known_error": "In our tests on 28 metals, its plasma frequencies missed the measured ones by 13% in the median and were mostly too high, most of all in the magnets Fe and FeSn, at 1.7 and 2.6 times the measured."}, "notes": ["BoltzTraP2 interpolated the bands from 324 irreducible k-points. The sums over the Fermi surface are at 300 K, without spin–orbit coupling. The plasma frequency is Drude's, unscreened. All electrons are taken to have one mean free path λ, which isn't calculated. Correlations that make electrons heavier are left out.", "These are the figures of the magnetic order that is given, and can change much with that order.", "The remaining notes are on the crystal's structure and ground state.", "r²SCAN puts the magnetic metals Cr, Fe and Co too low in energy beside many of their compounds, so one that has been made can seem unstable, most of all where that element is among its competing phases.", "r²SCAN can give a metal moments that are too large, or that the real one lacks, and can choose the wrong order."], "caution": "The crystal's structure or ground state is in some doubt; see the notes after the results.", "values": {"plasma_frequency_eV": 4.81, "rms_fermi_velocity_1e5_m_per_s": 4.66, "resistivity_times_mean_free_path_1e-16_ohm_m2": 13.3, "lowest_plasma_frequency_eV": 4.11, "highest_plasma_frequency_eV": 5.13, "resistivity_times_mean_free_path_along_best_axis_1e-16_ohm_m2": 11.4, "resistivity_times_mean_free_path_along_worst_axis_1e-16_ohm_m2": 19.9, "spin_polarisation_of_current_percent": 47}, "structure": {"cell": {"a": 3.019, "c": 6.125}, "sites": [["Mg", "1a", 0, 0, 0], ["Co", "1b", 0, 0, 0.5], ["Rh", "2h", 0.5, 0.5, 0.2697]], "relaxed_in": "r²SCAN", "starting_structure": "a calculated one from the Alexandria database"}, "ground_state": {"method": "r²SCAN", "program": "dft", "energy_above_hull_meV_per_atom": 21, "magnetic_order": "ferromagnetic"}, "notes_on_the_results": {"notes": ["The plasma frequency is 5.13 eV in the ab plane and 4.11 along c, with a root mean square of 4.81.", "The resistivity times λ is 11.4 × 10⁻¹⁶ Ω m² in the ab plane and 19.9 along c, with a harmonic mean of 13.3.", "The mean plasma frequency is 4.12 eV for the majority spin and 2.48 eV for the minority spin, which add in squares. In these sums the two spins have 0.09 and 0.48 states per eV and atom, with root-mean-square velocities of 10.3 and 2.61 × 10⁵ m/s. With one relaxation time, the current's spin polarisation is 47%, in favour of the majority spin.", "The remaining notes are on the crystal's structure and ground state.", "The ground state leaves out spin–orbit coupling, which is strong on Rh, and can change or remove the moments, and with them the order and any gap."]}, "run_times": {"this_property": ["r²SCAN single point with band energies, 3 runs (4 atoms, 3,872 k-points, spin-polarised): from 9 s (bands at 126 k-points) to 17 s (bands at 320 k-points) on 16 vCPUs (AMD EPYC), summing to 38 s.", "BoltzTraP2, band interpolation and Boltzmann transport, 2 runs (4 atoms): 22 s (11 bands, 126 irreducible k-points) and 30 s (12 bands, 324 irreducible k-points) on 4 vCPUs (Intel Xeon).", "Together these used 14 vCPU-minutes."]}}